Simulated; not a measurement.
{"formula": "Mn4(C2O4)(PO4)2·2H2O", "space_group": "P2_1/c", "property": "relaxed structure and formation energy", "method": {"name": "r²SCAN+U+rVV10 (U = 1.7 eV on Mn)", "program": "dft", "known_error": "On molecular and organic crystals with hydrogen in our tests, none with a Hubbard U, it put 14 formation energies 0.1 eV per atom below their measured enthalpies, and made volumes 5% too small, on average. Its competing phases and elements may have used any of our builds. Put on one zero, their energies agreed within 0.13 meV per atom in nine of ten, but about one magnetic run in fifty ended in another state."}, "notes": ["A learned potential took the relaxation's first steps, and DFT finished it. No distortion of lower symmetry was looked for, except any that an order of spins or orbitals brings, so the crystal may be unstable against one.", "The hull is built from a list of measured and predicted phases of these elements, in the same method. Most of those were relaxed by a learned potential and then loosely by DFT, which in a few left the potential's cell as it was.", "The energies of the metals with a U, and of O₂, F₂ and Cl₂, each have a shift that is fitted to measured formation enthalpies.", "A label such as Mn1 counts that element's sites, in the structure's order.", "In our tests on oxides of divalent Mn or Ni, the gap in r²SCAN with a U was mostly too narrow, by up to 1.8 eV.", "r²SCAN+U+rVV10 can choose the wrong magnetic order, or give one to a crystal that really has none."], "structure": {"cell": {"a": 10.164, "b": 6.499, "c": 10.058, "beta": 116.35}, "sites": [["Mn", "4e", 0.1154, 0.1473, 0.4726], ["Mn", "4e", 0.2357, 0.522, 0.7319], ["H", "4e", 0.2589, 0.0288, 0.7706], ["H", "4e", 0.3754, 0.1187, 0.7233], ["C", "4e", 0.4585, 0.0459, 0.5417], ["P", "4e", 0.1038, 0.6515, 0.3946], ["O", "4e", 0.0436, 0.0967, 0.2383], ["O", "4e", 0.0794, 0.673, 0.9857], ["O", "4e", 0.1595, 0.0341, 0.0026], ["O", "4e", 0.216, 0.7034, 0.3371], ["O", "4e", 0.2774, 0.1435, 0.7164], ["O", "4e", 0.3276, 0.0946, 0.4626], ["O", "4e", 0.473, 0.5645, 0.8199]], "relaxed_in": "r²SCAN+U+rVV10 (U = 1.7 eV on Mn)", "before_relaxation": {"source": "a measured one from the Crystallography Open Database", "space_group": "P2_1/c", "cell": {"a": 10.276, "b": 6.522, "c": 10.07, "beta": 116.93}, "sites": [["Mn", "4e", 0.1165, 0.1462, 0.4733], ["Mn", "4e", 0.2338, 0.5268, 0.7325], ["H", "4e", 0.269, 0.043, 0.768], ["H", "4e", 0.3616, 0.118, 0.722], ["C", "4e", 0.46, 0.0465, 0.5428], ["P", "4e", 0.1011, 0.6513, 0.3948], ["O", "4e", 0.0459, 0.0984, 0.2386], ["O", "4e", 0.078, 0.6741, 0.9861], ["O", "4e", 0.1569, 0.0342, 0.0029], ["O", "4e", 0.2112, 0.7029, 0.3374], ["O", "4e", 0.2786, 0.1426, 0.7178], ["O", "4e", 0.3287, 0.0906, 0.4643], ["O", "4e", 0.4687, 0.5699, 0.8196]]}}, "values": {"formation_energy_eV_per_atom": -1.873, "energy_above_hull_meV_per_atom": 39, "band_gap_eV": 2.48, "gap_is_direct": false, "least_direct_gap_eV": 2.5, "density_g_per_cm3": 2.98, "volume_Å3_per_atom": 11.45, "magnetic_order": "antiferromagnetic", "kind_of_order_is_decided_in_this_method": true, "net_moment_μB_per_formula_unit": 0.0, "dimensions_of_bonding": 3, "is_polar": false, "nearest_neighbours_Å": {"H–O": 0.98, "C–O": 1.25, "P–O": 1.53, "Mn–O": 2.11}, "neighbours": {"Mn1": "6 O at 2.11 to 2.27 Å [MnO₆ octahedron, angles 78 to 109°]", "Mn2": "6 O (5 at 2.11 to 2.22 and 1 at 2.51 Å) [MnO₆ octahedron, uneven bonds, angles 74 to 128°]", "H1 and H2": "1 O at 0.98 to 0.99 Å, facing 1 O at 1.78 to 1.81 Å (O–H···O 164 to 169°)", "C": "2 O at 1.25 and 1.26 Å (126° apart) and 1 C at 1.55 Å", "P": "4 O (1 at 1.53, 1 at 1.54 and 2 at 1.55 Å)", "O1, O2 and O3": "1 P at 1.54 to 1.55 Å and 2 Mn at 2.11 to 2.20 Å", "O4": "1 P at 1.53 Å and 1 Mn at 2.13 Å (P–O–Mn 129°)", "O5": "2 H at 0.98 and 0.99 Å (106° apart) and 2 Mn at 2.27 and 2.51 Å (Mn–O–Mn 90°)", "O6": "1 C at 1.25 Å and 2 Mn at 2.22 and 2.23 Å", "O7": "1 C at 1.26 Å and 1 Mn at 2.19 Å (C–O–Mn 114°)"}, "shortest_distances_of_other_pairs_Å": {"Mn–Mn": 3.26}, "lowest_mixture_of_other_formulas": [{"formula": "Mn5(HPO4)2(PO4)2·4H2O", "space_group": "C2/c", "share_of_atoms": 0.55, "formation_energy_eV_per_atom": -1.928, "structure_is_from": "the Materials Project"}, {"formula": "MnCO3", "space_group": "R-3c", "share_of_atoms": 0.288, "formation_energy_eV_per_atom": -1.842, "structure_is_from": "the Materials Project"}, {"formula": "Mn7(HPO4)4(PO4)2", "space_group": "P-1", "share_of_atoms": 0.105, "formation_energy_eV_per_atom": -2.241, "structure_is_from": "the Materials Project"}, {"formula": "Mn6(PO4)4·H2O", "space_group": "Cc", "share_of_atoms": 0.037, "formation_energy_eV_per_atom": -2.279, "structure_is_from": "the Materials Project"}, {"formula": "C", "share_of_atoms": 0.019}], "energy_above_that_mixture_meV_per_atom": 39}, "measured": ["Measured at an unlisted temperature: a = 10.276 Å, b = 6.522 Å, c = 10.070 Å and β = 116.93° (Zheng et al., Acta Crystallographica E, 2009; COD 2221794). The relaxed volume is 1.1% smaller. In the measured cell, the relaxed fractional coordinates put every atom but H within 0.06 Å of its measured place, and every H within 0.15 Å. A measured place of H is often rough, above all where it was found with X-rays, which hardly see H and put it too near the atom that it is bonded to.", "Measured: volume 11.57 Å³/atom (296 K, diffraction)."], "notes_on_the_results": {"notes": ["Through its 6 O, Mn1 shares edges with 3 Mn, and corners with 4 P. Through its 6 O, Mn2 shares edges with 2 Mn, and corners with 3 P. Through its 4 O, P shares corners with 7 Mn. That count leaves out C.", "The formation energy is relative to Mn's fitted energy, H₂ molecules, graphite, black P (measured enthalpies usually start from red P or else from white P, which lies higher) and O₂'s fitted energy.", "No other structure of this formula was found to lie lower.", "The relaxed crystal is itself among the listed phases, one from the Materials Project, and the Materials Project or the COD lists a sample in its space group.", "Occupations of the d shells' natural orbitals, out of 1 for each spin, with U = 1.7 eV on Mn: Mn1, majority 1.00 × 3, 0.99 × 2 and minority 0.09, 0.07, 0.02 × 3; Mn2, majority 1.00 × 3, 0.99 × 2 and minority 0.08, 0.06, 0.03 × 2, 0.02.", "The band gap is indirect, from the zone-boundary point k = (0, 0.5, 0) to Γ. The least direct gap lies at a point near k = (0, 0.5, 0.33). Here k is in the reciprocal axes of the conventional cell."]}, "run_times": {"relaxation_and_ground_state": ["The learned potential PET-OMat, first guess at the structure, which DFT may not use (52 atoms): 14 s on 4 vCPUs (Intel Xeon).", "r²SCAN+U+rVV10 single point, 59 runs (spin-polarised): from 9 s (52 atoms, 12 k-points, light settings) to 64 s (52 atoms, 72 k-points) on 16 vCPUs, summing to 18 min.", "r²SCAN+U+rVV10 relaxation (52 atoms, 24 k-points, spin-polarised, 6 steps): 41 s on 16 vCPUs (AMD EPYC).", "r²SCAN+U+rVV10 single point with band energies, 2 runs (52 atoms, 72 k-points, spin-polarised): 1.7 min (bands at 27 k-points) and 2.5 min (bands at 54 k-points) on 16 vCPUs (AMD EPYC).", "Together these used 6.1 vCPU-hours."]}}